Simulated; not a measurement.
{"formula": "Mg3ZnO4", "space_group": "P4/mmm", "property": "point defect", "of": {"defect": "Mg vacancy", "site": ["Mg", "2h", 0.5, 0.5, 0.2505]}, "method": {"name": "HSE06 supercell at one k-point, with the atoms held where r²SCAN left them after a search in PBEsol, and corrected for its size", "program": "VASP 6.6.1, with our DFT code for the band gap and the permittivities, and pydefect 0.10.1 for the correction", "known_error": "This sort of defect wasn't checked systematically, but donors' levels deeper than 0.1 eV were 0.3 eV from measured ones on average, and anion vacancies' 0.5 eV; it binds localised holes less deeply than our study in r²SCAN, by up to 2 eV in the widest gaps."}, "notes": ["At a charge of 0 or above, the vacancy's holes can bond the anions around it in many ways. So further starting structures brought those anions together, or moved one towards the empty site. The most promising new structures, if any, were also relaxed in r²SCAN, and count where it finds them clearly lower. A still lower one isn't ruled out.", "Only the nearest neighbours are listed, so longer bonds may be left out.", "The remaining notes are on the crystal's structure and ground state.", "The gap in r²SCAN is typically 20 to 30% too narrow, by our tests."], "caution": "Some of these results are doubtful; see the notes after them.", "values": {"host_band_gap_eV": 4.52, "stable_charges": null, "transition_levels": [{"charges": "+2/0", "above_valence_band_eV": null, "below_conduction_band_eV": null}, {"charges": "0/-1", "above_valence_band_eV": null, "below_conduction_band_eV": null}, {"charges": "-1/-2", "above_valence_band_eV": null, "below_conduction_band_eV": null}]}, "structure": {"cell": {"a": 2.987, "c": 8.439}, "sites": [["Mg", "1a", 0, 0, 0], ["Mg", "2h", 0.5, 0.5, 0.2505], ["Zn", "1b", 0, 0, 0.5], ["O", "1c", 0.5, 0.5, 0], ["O", "1d", 0.5, 0.5, 0.5], ["O", "2g", 0, 0, 0.2476]], "relaxed_in": "r²SCAN", "starting_structure": "a calculated one from the Alexandria database"}, "ground_state": {"method": "r²SCAN", "program": "our DFT code", "energy_above_hull_meV_per_atom": 24, "magnetic_order": "none"}, "notes_on_the_results": {"notes": ["Charges from +2 to −2 were calculated, in a supercell of 96 atoms whose images lie 10.3 Å apart. There, at one mean-value k-point, away from Γ, VASP relaxed 32 defect structures with PBEsol, and then, with r²SCAN, the best at each charge that the defect held. A relaxation stops, often at its first step in the second functional, once it is predicted to gain under 4 meV more in the first or 8 meV in the second, and that gain is counted. One that runs out of steps may have up to 50 meV left. The size correction (after Kumagai and Oba) uses a static permittivity of 11.9 to 12.4 by axis. Of two sites it is on the one that is lowest at a charge of −2, by 0.10 eV in PBEsol. Its other charges were started only there, and on another site its levels may differ.", "VASP then ran HSE06 on four of the defect's structures and on the perfect cell, with the atoms held. Those are the states that were stable in r²SCAN or might become so, and the hybrid hasn't tested any other charge. The valence-band top is the perfect cell's highest level, moved by r²SCAN's step from its k-point to the true top, and the gap of 4.5 eV is HSE06's by our DFT code.", "As the Fermi level rises through the gap, the defect's charge seems to go from +2 to 0, then −1, then −2. (+2/0) isn't settled: at a charge of 0, a further hole may well be held like the one before it, but this method can't show by how much. The charge of +2 may not be stable at all, since the state at a charge of 0 may lie lower. (0/−1) isn't settled: at a charge of 0, a further hole may well be held like the one before it, but this method can't show by how much. (−1/−2) isn't settled: at a charge of −1, the study in r²SCAN, with self-interaction taken out, traps its hole, and the hybrid binds it less than that study does, and by under 0.6 eV if at all, on a structure from that study.", "Counting from the valence-band top, the study from r²SCAN's energies, in the same gap, has (0/−1) not settled; (−1/−2) at 0.79 eV. That study's energy at a charge of −1 isn't plain r²SCAN's, whose self-interaction tends to spread a carrier. The trapped hole's energy is taken from its orbital, as calculated in the same structure without that carrier.", "At a charge of −2, its 6 nearest O (at first 2.11 Å away) move about 0.15 Å outwards. At a charge of +2, one O atom nearby moves 1.9 Å, into the empty site, and then has 2 O at 1.51 Å.", "At a charge of +1, HSE06 leaves a force of 1.8 eV/Å, net of any in the perfect cell, on an atom of a localised state that misses being stable by 0.25 eV, so that state might gain up to some tenths of an eV by relaxing. With self-interaction taken out, the study in r²SCAN traps a hole 0.79 eV from the valence-band top, at a charge of −1. Methods can differ by half an eV or more on such a carrier, even on one structure.", "These further numbers aren't settled. A state at a charge of −1 isn't counted, since a carrier is bound less than in r²SCAN with its self-interaction taken out. If it is counted, then by HSE06's own states, at +2, +1, −1 and −2, (+2/−1) lies 0.08 eV above the valence-band top, and (−1/−2) lies 0.19 eV above the valence-band top. The energy of so spread a hole depends on the cell. At its one k-point, the perfect crystal's highest filled level lies 0.32 eV below the valence-band top, and the hole gains up to 0.14 eV by exchange with itself.", "HSE06 often makes so wide a gap too narrow, by a few tenths of an eV or, in the widest, by over 2 eV, so levels may lie further from one edge or both than is given, and one just inside the true gap may be missed.", "Another form of this crystal is 2 meV per atom lower, so this one may be unstable to a distortion that this supercell can't hold."]}, "run_times": {"this_property": ["Our DFT code, r²SCAN single point (8 atoms, 128 k-points): 5 s on 4 vCPUs (AMD EPYC).", "Our DFT code, HSE06 single point with band energies (8 atoms, 147 k-points, bands at 3 k-points): 23 s on 16 vCPUs (AMD EPYC).", "Our DFT code, r²SCAN single point with band energies (8 atoms, 288 k-points, bands at 4 k-points): 7 s on 4 vCPUs (AMD EPYC).", "Our DFT code, r²SCAN DFPT Γ-point phonons, permittivity and Born charges with their ground state (8 atoms, 128 k-points, further k-points of its own for the field's response): 21 s on 4 vCPUs (AMD EPYC).", "pydefect, finite-size charge corrections, 33 runs: 2 to 5 s each on 4 vCPUs, summing to 91 s.", "Its runs, timed or not, include those on the perfect crystal, and the semilocal search for the defect's structures."]}}